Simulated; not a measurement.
{"formula": "Cs4V2O3S4", "space_group": "Pnma", "property": "band gap", "method": {"name": "HSE06, without phonons or spin–orbit coupling, but for the values that name the coupling", "program": "dft", "known_error": "In our tests on 25 oxides of early transition metals to which it gave 2 to 4 eV, HSE06 missed the measured gap, mostly an edge of absorption, by 0.4 eV on average, and was usually too wide."}, "notes": ["HSE06's band edges were sought on its k-mesh, at points where the ground state's bands lie at or near their edges, and where its own levels pointed to a narrower gap. So a place that symmetry doesn't fix is usually taken from those bands, and is only rough.", "Coordinates of k are in the reciprocal axes of the conventional cell."], "values": {"band_gap_eV": 2.8, "gap_type": "indirect", "valence_top_at": "Γ", "conduction_bottom_at": "zone-boundary point k = (0, 0.5, 0.5)", "least_direct_gap_eV": 2.85, "least_direct_gap_at": "near k = (0, 0.3, 0)", "band_gap_with_spin_orbit_eV": 2.8}, "structure": {"cell": {"a": 13.287, "b": 8.718, "c": 12.234}, "sites": [["Cs", "4c", 0.0615, 0.25, 0.1416], ["Cs", "4c", 0.1616, 0.25, 0.4362], ["Cs", "4c", 0.336, 0.25, 0.0025], ["Cs", "4c", 0.4108, 0.25, 0.6458], ["V", "8d", 0.1648, 0.053, 0.7505], ["O", "4c", 0.2021, 0.25, 0.7357], ["O", "8d", 0.2421, 0.0524, 0.206], ["S", "8d", 0.0315, 0.0152, 0.6541], ["S", "8d", 0.1352, 0.0055, 0.9202]], "relaxed_in": "r²SCAN+rVV10", "starting_structure": "a measured one from the Crystallography Open Database"}, "ground_state": {"method": "r²SCAN+rVV10", "program": "dft", "energy_above_hull_meV_per_atom": 0, "band_gap_eV": 2.03, "magnetic_order": "none"}, "notes_on_the_results": {"notes": ["Spin–orbit coupling doesn't change the gap in r²SCAN on this structure, and so is taken not to change HSE06's."]}, "run_times": {"this_property": ["HSE06 single point with band energies (52 atoms, 4 k-points, bands at 7 k-points): 67 s on 32 vCPUs (AMD EPYC).", "r²SCAN single point, 2 runs (52 atoms): 13 s (12 k-points) and 19 s (45 k-points) on 16 vCPUs (AMD EPYC).", "r²SCAN single point with band energies, 3 runs (52 atoms, 12 k-points): from 19 s (bands at 6 k-points) to 45 s (bands at 47 k-points) on 16 vCPUs (AMD EPYC), summing to 1.7 min.", "r²SCAN+SOC single point with band energies (52 atoms, 12 k-points, with a search for the band edges over many further k-points): 86 s on 16 vCPUs (AMD EPYC).", "Together these used 94 vCPU-minutes.", "Of these, the runs added for a study of the band edges with spin–orbit coupling (methods run: r²SCAN, r²SCAN+SOC) used 59 vCPU-minutes.", "A calculation may also rest on runs that weren't added for it."]}}